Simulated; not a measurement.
{"formula": "Gd2Al", "space_group": "Pnma", "property": "Bader charges", "method": {"name": "r²SCAN, with Bader's analysis of the density", "program": "our DFT code", "known_error": "In our tests on over 100 crystals, our DFT code's and VASP's mean charges of an element differed by 0.01 e in the median, and by about 0.3 e at most, in perchlorates, where our DFT code's match a calculation with all the electrons."}, "notes": ["Sites are numbered by element in the order of the structure's list, and are given only where an element's atoms differ by 0.05 e or more.", "A Bader charge is not an oxidation state: in a salt it's usually smaller, and in an alloy it also counts how the atoms share the space.", "Our own script averages the atoms' charges, and gives any maximum of the density on a bond between two like atoms of a non-metal or metalloid to those atoms.", "Electrons between the atoms, as in an electride, count as an atom's unless the density has a maximum there.", "The remaining notes are on the crystal's structure and ground state.", "r²SCAN can choose the wrong magnetic order in a metal."], "structure": {"cell": {"a": 6.646, "b": 5.271, "c": 9.263}, "sites": [["Gd", "4c", 0.0037, 0.25, 0.2304], ["Gd", "4c", 0.2291, 0.25, 0.5823], ["Al", "4c", 0.2382, 0.25, 0.9129]], "relaxed_in": "r²SCAN", "starting_structure": "a calculated one from the Open Quantum Materials Database"}, "values": {"mean_charges_e": {"Gd": 0.93, "Al": -1.85}, "charges_of_unlike_sites_e": {"Gd1": 0.87, "Gd2": 0.98}, "mean_basin_volumes_Å3": {"Gd": 23.0, "Al": 35.1}}, "ground_state": {"method": "r²SCAN", "program": "our DFT code", "energy_above_hull_meV_per_atom": 40, "magnetic_order": "ferromagnetic"}, "run_times": {"this_property": ["Our DFT code, r²SCAN single point with Bader charges (12 atoms, 288 k-points, spin-polarised): 58 s on 16 vCPUs (AMD EPYC)."]}}